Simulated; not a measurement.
{"formula": "SeF", "space_group": "P1", "property": "orbital make-up of the electronic states", "method": {"name": "r²SCAN+rVV10, with Löwdin's projections of the states", "program": "our DFT code", "known_error": "In our tests on 61 crystals, our DFT code and VASP agreed within 0.05 eV on a centre and 1 point on a share nine times in ten, but another choice of orbitals often changes a share by 10 to 60% of itself, and typically moves a centre by 0.1 eV, or by 0.3 for an early metal's d and 0.7 for a metal's p."}, "notes": ["Our DFT code projects the states on free atoms' orbitals, made orthogonal by Löwdin's method, and our own script averages over energy, so counts and shares are approximate.", "A shell's centre is the mean energy of the middle 80% of its filled states, over all its element's atoms, and its marks are the means around their 10% and 90% points. Its count includes its share of the bonds, so a formally empty shell has one too.", "What a shell has below the lowest energy that is counted, as in the 2s bands of N, O and F, is left out, so its count can be short.", "Energies are from the valence-band top, and states are counted down to −12 eV. A shell may have gaps between its marks, so its centre is a mean and needn't be a level. Weight in a distant band can pull a mark far out, and the centre too.", "The shares of the highest filled and the lowest empty state are means over any states that are degenerate with them. Those within 0.3 eV can differ, since a flatter band nearby can outweigh that state.", "The rest of the states lies in shells that aren't named, such as most elements' outer s, or in no orbital, as between the atoms.", "These states are calculated without spin–orbit coupling, which would split Se 4p.", "The remaining notes are on the crystal's structure and ground state.", "The gap of a halide in r²SCAN+rVV10 is typically 25 to 35% too narrow, by our tests."], "structure": {"cell": {"a": 4.844, "b": 5.75, "c": 5.786, "alpha": 74.22, "beta": 86.77, "gamma": 73.21}, "sites": [["Se", "1a", 0, 0, 0], ["Se", "1a", 0.0685, 0.4179, 0.7613], ["Se", "1a", 0.4053, 0.3695, 0.4462], ["Se", "1a", 0.6375, 0.6387, 0.509], ["F", "1a", 0.1156, 0.1047, 0.2473], ["F", "1a", 0.3809, 0.8671, 0.9501], ["F", "1a", 0.6311, 0.2337, 0.015], ["F", "1a", 0.92, 0.9617, 0.7045]], "relaxed_in": "r²SCAN+rVV10", "starting_structure": "a calculated one from the Alexandria database"}, "values": {"filled_shells": {"Se 4p": {"electrons_per_atom": 3.2, "centre_eV": -3.3, "lower_mark_eV": -6.7, "upper_mark_eV": -0.6}, "F 2p": {"electrons_per_atom": 5.4, "centre_eV": -4.06, "lower_mark_eV": -6.8, "upper_mark_eV": -2.3}}, "shares_within_0.3_eV_of_the_valence_band_top_percent": {"Se 4p": 93, "F 2p": 4, "the rest": 3}, "shares_within_0.3_eV_of_the_conduction_band_bottom_percent": {"Se 4p": 77, "F 2p": 11, "the rest": 12}, "shares_of_the_highest_filled_state_percent": {"Se 4p": 95, "F 2p": 2, "the rest": 3}, "shares_of_the_lowest_empty_state_percent": {"Se 4p": 78, "F 2p": 10, "the rest": 12}}, "ground_state": {"method": "r²SCAN+rVV10", "program": "our DFT code", "energy_above_hull_meV_per_atom": 96, "magnetic_order": "none"}, "notes_on_the_results": {"notes": ["The remaining notes are on the crystal's structure and ground state.", "Another structure of this formula, one from Alexandria in space group P1 too but with its atoms arranged differently, lies 63 meV per atom below the crystal."]}, "run_times": {"this_property": ["Our DFT code, r²SCAN+rVV10 single point with density of states (8 atoms, 150 k-points, 1,320-point k-mesh for the density of states): 89 s on 16 vCPUs (Intel Xeon)."]}}